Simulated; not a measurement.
{"film": "amorphous In–Ga oxide (In:Ga = 1:5)", "defect": "an oxygen vacancy", "method": "Plane-wave PAW DFT in VASP 6.6.1, with the potentials In_d, Ga_d_GW, Zn, O and H, at 450 eV, in a periodic amorphous cell of about 72 metal atoms, made self-consistent at the one k-point (¼, ¼, ¼). Each run begins with a rough one in PBEsol, which in a charged cell gives a BRMIX warning, as it starts from neutral atoms. Every run is a single point at a structure that r²SCAN relaxed in our DFT code, in a cell that a learned potential had quenched. A defect's structure is a minimum from a search about one site. It needn't be the lowest there, nor its charge the stable one. The cell has one defect for about 100 O, and a uniform background cancels any charge. Its O are matched to the perfect film's by the least movement, which also names any vacant site, and a distance from the defect is from the nearest of that site and its H. r²SCAN and LAK are meta-GGAs, and HSE06 is a screened hybrid. A hyperfine coupling, as ESR or ENDOR sees it, is between the cell's one unpaired electron and a nucleus, with the atoms at rest, scalar relativity and no spin–orbit coupling. It has an isotropic (Fermi contact) part and a dipolar one, and its principal values include both. The core's polarisation is included for O, and left out for the metals. The nuclear g-factors are 5.586 for ¹H, −0.758 for ¹⁷O, 1.231 for ¹¹⁵In, 1.344 for ⁶⁹Ga and 0.350 for ⁶⁷Zn, from PySCF's table. An atom's spin is that within its own sphere, so the atoms' spins add up to less than one, and H's small sphere holds only about 37% of a neutral H atom's. The spread is the share of the atoms over which the spin lies, by the participation ratio of their spins' sizes. The pattern's standard deviation is that in field of all the ESR lines together, resolved splittings included, from the couplings of all the cell's In, Ga and H, taken as those isotopes, over all directions, at a g of 2 and in a much greater field. It isn't one line's width, and where one nucleus gives most of it, ESR may see separate lines. In, Ga and Zn count as bonded to O within 2.65, 2.35 and 2.5 Å, and to H within 2.45, 2.2 and 2.25, and H to O within 1.3.", "film's_making": "The film is modelled by 8 cubic, periodic and stoichiometric cells of 180 atoms, with no surface and no hydrogen of their own. A learned potential cooled each from a melt, at 10 K/ps from 1,900 to 700 K, at no pressure. r²SCAN relaxed the cells to zero pressure, though a cube keeps a shear stress of about 1 GPa, and aged them: it put a vacancy (neutral, and +2) or a proton at each O, or a hydride beside each metal atom, relaxed, undid that and relaxed again, and kept any form that was over 0.04 eV lower with no O–O or metal–metal bond. A wider search can still find lower ones. A sputtered or ALD film isn't made so, and its structure may differ.", "known_errors": "Such a form is almost never the stable one, and many sites have none. Of about 2,100, 99% lay over the mean of the two neighbouring charges in HSE06, and a neutral H atom by 1.7 to 3.2 eV. In eight small radicals in r²SCAN, each element's largest principal values were on average within 3% of those of PySCF with all electrons. In another, whose spin lies in a p orbital of O, r²SCAN's isotropic part there was 50% too large, and HSE06's 4%. At a Zn with spin in its d shell, the core's term that is left out can exceed the isotropic coupling. In six defects' cells in r²SCAN, four k-points moved the largest isotropic coupling by at most 3%, though in three the gap closed, so a larger cell, which wasn't tried, might not hold the electron so. LAK's and HSE06's values are at r²SCAN's structure, and would differ at their own. No second code has repeated a film.", "lab_check": "Against the largest principal values at ten nuclei, of interstitial Zn in ZnSe, H in CaF₂, muonium in MgO and the radicals ZnH, GaO and InO, HSE06's median miss was 5%, with eight within 30%, which passes our bars of 15% and three quarters. r²SCAN's was 5%, and LAK's 6%. But the only Ga and In among them, in GaO and InO, were 46 and 68% too small in HSE06, 30 and 44% in r²SCAN, and 10 and 12% in LAK. We found no measured coupling of a vacancy, or in a film.", "series": "Hyperfine couplings: oxygen vacancies in amorphous In–Ga oxide (In:Ga = 1:5)", "cell": {"name": "cell 5, site 128", "atoms_with_no_defect": "In12 Ga60 O108", "side_Å": 12.96, "film's_density_g/cm³": 5.5}, "charge": "+1", "metals_about_the_vacant_site_in_the_perfect_film": "InGa2", "atoms_within_4_Å_of_the_defect_or_described_below,_by_their_numbers_in_this_cell,_xyz_in_Å": "the vacant site: 0.00 0.00 0.00; Ga 26: 1.52 0.52 0.43; In 2: -1.32 0.15 1.41; O 88: 1.14 1.38 -1.17; Ga 66: -0.71 1.54 -1.56; O 120: -2.00 1.19 -0.27; O 150: 0.68 -2.67 0.03; O 160: 2.85 -0.69 0.05; O 122: -0.51 -1.38 2.56; O 132: -1.03 0.33 -2.89; O 74: 2.13 1.14 2.03; O 151: -0.56 2.05 2.40; Ga 44: 0.26 -2.67 -1.77; O 147: -1.50 -2.19 -1.85; Ga 17: 2.37 -2.35 0.67; O 140: -2.68 -2.11 0.76; O 169: 1.23 -1.58 -2.90; In 0: -0.92 -3.16 1.37; Ga 25: 2.32 1.31 -2.69; Ga 22: -2.56 -0.80 -2.68; O 83: -0.75 3.39 -1.62; O 73: 2.38 -1.90 2.46; O 91: -2.84 0.69 2.70; Ga 71: -1.17 -1.53 4.32; In 6: 4.71 -0.73 -1.00", "electrons": "one more than O²⁻, OH⁻, H⁻ and H₂ need", "spin's_spread": {"r²SCAN": 0.044, "LAK": 0.044, "HSE06": 0.04}, "atom_with_the_most_spin_in_its_sphere": {"r²SCAN": "Ga 26", "LAK": "Ga 26", "HSE06": "Ga 26"}, "nuclei,_which_are_any_H_and_the_atoms_with_the_most_spin_or_contact_density": [{"nucleus": "⁶⁹Ga of atom 26", "neighbours": "O at 1.82, 1.84 and 1.86 Å; nearest metal Ga at 3.00 Å", "from_the_defect_Å": 1.66, "in_the_perfect_film": "O at 1.82, 1.83, 1.84 and 1.86 Å; nearest metal Ga at 2.86 Å", "moved_from_there_Å": 0.25, "spin_in_s,_p_and_d": {"r²SCAN": "0.075 0.094 0.015", "LAK": "0.076 0.093 0.015", "HSE06": "0.076 0.095 0.017"}, "isotropic_coupling_MHz": {"r²SCAN": 1445, "LAK": 1470, "HSE06": 1438}, "principal_values_MHz": {"r²SCAN": [1378, 1384, 1571], "LAK": [1400, 1404, 1606], "HSE06": [1371, 1376, 1567]}}, {"nucleus": "¹¹⁵In of atom 2", "neighbours": "O at 2.06, 2.08, 2.10 and 2.27 Å; nearest metal Ga at 3.02 Å", "from_the_defect_Å": 1.94, "in_the_perfect_film": "O at 2.05, 2.08, 2.11, 2.13, 2.33 and 2.65 Å; nearest metal Ga at 3.08 Å", "moved_from_there_Å": 0.42, "spin_in_s,_p_and_d": {"r²SCAN": "0.039 0.035 0.018", "LAK": "0.038 0.037 0.017", "HSE06": "0.044 0.037 0.019"}, "isotropic_coupling_MHz": {"r²SCAN": 1167, "LAK": 1074, "HSE06": 1208}, "principal_values_MHz": {"r²SCAN": [1114, 1126, 1260], "LAK": [1019, 1028, 1174], "HSE06": [1152, 1162, 1309]}}, {"nucleus": "¹⁷O of atom 88", "neighbours_(and_how_many_O_each_metal_has)": "Ga at 1.86 Å (3 O), Ga at 1.90 Å (4 O), Ga at 1.92 Å (4 O)", "from_the_defect_Å": 2.14, "in_the_perfect_film": "Ga at 1.86 Å (4 O), Ga at 1.86 Å (4 O), Ga at 2.08 Å (5 O)", "moved_from_there_Å": 0.45, "spin_in_s,_p_and_d": {"r²SCAN": "0.008 0.058 0.000", "LAK": "0.008 0.062 0.000", "HSE06": "0.008 0.054 0.000"}, "isotropic_coupling_MHz": {"r²SCAN": -70.1, "LAK": -72.0, "HSE06": -69.1}, "principal_values_MHz": {"r²SCAN": [-58.0, -58.4, -93.7], "LAK": [-60.2, -60.4, -95.4], "HSE06": [-57.3, -57.9, -92.1]}}, {"nucleus": "¹⁷O of atom 74", "neighbours_(and_how_many_O_each_metal_has)": "Ga at 1.82 Å (3 O), In at 2.14 Å (5 O), In at 2.20 Å (5 O), Ga at 2.34 Å (5 O)", "from_the_defect_Å": 3.16, "in_the_perfect_film": "Ga at 1.83 Å (4 O), In at 2.14 Å (5 O), In at 2.19 Å (5 O), Ga at 2.27 Å (5 O)", "moved_from_there_Å": 0.08, "spin_in_s,_p_and_d": {"r²SCAN": "0.004 0.058 0.000", "LAK": "0.004 0.061 0.000", "HSE06": "0.004 0.056 0.000"}, "isotropic_coupling_MHz": {"r²SCAN": -37.3, "LAK": -39.5, "HSE06": -36.0}, "principal_values_MHz": {"r²SCAN": [-25.4, -25.6, -60.8], "LAK": [-27.9, -28.1, -62.4], "HSE06": [-24.4, -24.8, -58.9]}}, {"nucleus": "⁶⁹Ga of atom 71", "neighbours": "O at 1.86, 1.88, 1.94, 1.97 and 2.25 Å; nearest metal Ga at 3.02 Å", "from_the_defect_Å": 4.72, "in_the_perfect_film": "O at 1.85, 1.86, 1.95, 1.96 and 2.32 Å; nearest metal Ga at 3.04 Å", "moved_from_there_Å": 0.03, "spin_in_s,_p_and_d": {"r²SCAN": "0.003 0.003 0.001", "LAK": "0.003 0.003 0.001", "HSE06": "0.003 0.003 0.001"}, "isotropic_coupling_MHz": {"r²SCAN": 66.3, "LAK": 61.9, "HSE06": 58.3}, "principal_values_MHz": {"r²SCAN": [64.0, 64.2, 70.9], "LAK": [59.4, 59.7, 66.7], "HSE06": [56.0, 56.2, 62.7]}}, {"nucleus": "¹¹⁵In of atom 6", "neighbours": "O at 2.13, 2.14, 2.14, 2.14, 2.21 and 2.33 Å; nearest metal Ga at 3.14 Å", "from_the_defect_Å": 4.87, "in_the_perfect_film": "O at 2.10, 2.13, 2.14, 2.15, 2.21 and 2.36 Å; nearest metal Ga at 3.14 Å", "moved_from_there_Å": 0.05, "spin_in_s,_p_and_d": {"r²SCAN": "0.002 0.001 0.001", "LAK": "0.001 0.001 0.001", "HSE06": "0.002 0.001 0.001"}, "isotropic_coupling_MHz": {"r²SCAN": 44.8, "LAK": 38.1, "HSE06": 40.7}, "principal_values_MHz": {"r²SCAN": [42.9, 43.2, 48.4], "LAK": [36.0, 36.3, 41.9], "HSE06": [38.8, 39.1, 44.3]}}], "ESR_pattern's_standard_deviation_mT": {"whole": {"r²SCAN": 133.3, "LAK": 125.2, "HSE06": 136.9}, "without_the_nucleus_that_adds_most": {"r²SCAN": 58.2, "LAK": 59.1, "HSE06": 57.8}}, "run_times": ["r²SCAN single point with spin, and hyperfine couplings, in VASP (179 atoms): 2,102 s on 16 vCPUs (Intel Xeon).", "LAK single point with spin, and hyperfine couplings, in VASP (179 atoms): 3,387 s on 16 vCPUs (AMD EPYC).", "HSE06 single point with spin, and hyperfine couplings, in VASP (179 atoms): 3,984 s on 32 vCPUs (AMD EPYC)."]}